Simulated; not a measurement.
{"property": "formation energy and charge levels of a defect in a 2D semiconductor or insulator", "host": "monolayer h-BN (honeycomb)", "formula": "BN", "defect": "Na on a site of B beside a vacancy on a site of N", "symbol": "Na_B–v_N", "series": ["Atoms on a site of B, beside a vacancy on a site of N, in monolayer h-BN, with what is put in changing", "Monolayers with Na on the site of a cation beside a vacancy on the site of an anion, with the host changing"], "method": "Plane-wave PAW DFT in our DFT code, on a free-standing monolayer that repeats only in its plane, with no symmetry and no vibrations. r²SCAN+rVV10 made 67 rough relaxations in a cell of 50 sites at one k-point, from different sites, remade bonds, random moves and net spins, and from the lowest neutral shapes among 120 relaxations in a learned potential. The search had no starts from the learned potential PET-MAD. In 3,051 other cases its starts gave a neutral form over 0.1 eV (4% of a typical gap) below the other first starts' in 1.0%, and such a form of another defect in 2.4%. That test covered only neutral states. r²SCAN+rVV10 relaxed the lowest few at each charge in the main cell of 162 sites at Γ, and HSE06, which has no dispersion here, relaxed the lowest few of those, and each charge's shape at the next. r²SCAN+rVV10 also tried HSE06's lowest. rev-vdW-DF2 relaxed only r²SCAN+rVV10's lowest, or failing that HSE06's. Each of these three functionals has its own lattice, which is held. Forces were brought under 0.025 eV/Å. The charges from −2 to +2 were tried. The screened hybrid is a single point on HSE06's structure. It is r²SCAN with a share of exact exchange that follows the sheet's calculated screening, from 18% at short range to 100% at long range. Spin–orbit coupling is only in the values that name it, which are single points with any moment along the normal. Each listed charge's lowest state in the main cell was tested by our DFT code's search for lower electronic states. A charged cell is corrected to a lone defect by our own form of the dielectric-slab correction (after Komsa and others, Phys. Rev. X 4, 031044), with r²SCAN+rVV10's static polarisabilities and the far atoms' potentials.", "lab_check_and_known_error": "This kind missed its lab check for levels, sites and ionisation energies, and passed it for the type of doping. The levels were measured by tunnelling in Mo and W dichalcogenides on substrates, while these sheets are free, and are themselves uncertain by 0.1 to 0.35 eV. With spin–orbit shifts added, HSE06's one-electron levels missed 21 measured depths by 0.30 eV on average (14% of the gap, against a mark of 10%), mostly by being shallower, and ordered 87% of clearly different pairs rightly. Its charge transition levels missed 12 by 0.29 eV (15%), the screened hybrid's by 0.27 (14%), and both ordered only 55% rightly. HSE06 had the measured type of doping in 24 of 26 cases, and the site, shape or spin in 10 of 14, some of them measured on thicker crystals, and two hosts' ionisation energies missed by 3% on average. Before doubtful measurements were set aside those were 25 of 29, 10 of 15 and, for three hosts, 6%. No formation energy was checked against a measurement. In r²SCAN+rVV10, and mostly in Mo and W dichalcogenides, a cell about twice as large moved formation energies and levels by 0.02 eV on average (under 1% of the mean energy or gap), though a shallow carrier's can move by 0.2. In that functional VASP repeated 49 formation energies to 0.02 eV on average (0.7% of their mean size), and 99 levels to under 0.01 eV (0.3% of the gap). In 59 cases from across this kind, a search with three times the starts found an HSE06 state that was over 0.1 eV lower (4% of a typical gap) at 10 of 195 charges, by up to 0.85 eV, though at none in a Mo or W dichalcogenide.", "definitions": "A defect counts as named while its guests stay near their sites and no other atom leaves its own by most of a bond. Other defects of the same atoms, such as swaps, weren't searched in full. Charge transition levels are thermodynamic, between the lowest shapes and spins found at each charge, and include the weakly screened energy of charging a sheet in vacuum. Of the band gaps, only the screened hybrid's and G₀W₀'s have that energy too, so a level just beyond another method's edge (a negative depth) can be inside a free sheet's gap. The screened hybrid's depths can be a few tenths of an eV too large, as its gap is mostly wider than G₀W₀'s and lacks spin–orbit coupling. A substrate or a dielectric would narrow the gap, and make donors and acceptors shallower. A carrier spreads over the cell if its mean weight on the outer half of the atoms is over 60% of that on all. A charge that is only such a carrier isn't counted, and a method that doesn't hold a charge has no value for its levels. A defect that is positive at mid-gap acts as a donor, and one that is negative as an acceptor, while a neutral one may still be a deep trap. There two charges are given where a level lies within 0.1 eV, and a neutral defect's spread carrier counts as given up. The screening length is 2π times the in-plane polarisability. One-electron levels are Kohn–Sham eigenvalues above that method's valence band, aligned by the far atoms with no charge correction. They're among the ten bands on either side of the last filled one, less those that spread over the cell. Without spin or spin–orbit coupling each holds two electrons. HSE06's solid reservoirs have r²SCAN+rVV10's cells, which are scaled to its own minimum unless they hold layers, chains or molecules. In a limit that is rich in one of the host's elements, the monolayer sets the other's, and no further compound is considered. A method in which the monolayer is unstable against its elements has no such limits. Heights count from the bent sheet, and nearest atoms are in Å from the defect's middle, with z along the normal. Moments are Hirshfeld's. A small v is a vacancy.", "notes": ["The bottom of this sheet's conduction band is a weakly bound state near the vacuum level, so depths from it are less sure.", "Na_B–v_N(+1) has opposed moments in HSE06, which favours them, so it may be a broken-symmetry stand-in for the true spin state. Its largest moment is 0.6 μB there, and 0.6 in r²SCAN+rVV10.", "Na_B–v_N(+1) ended with other moments in rev-vdW-DF2 than it started with.", "Na_B–v_N(-1) bends or strains the whole cell, so its energy depends on the cell's size.", "At the charge +2, r²SCAN+rVV10 didn't hold a further hole at the defect.", "At the charge -2, HSE06 didn't hold a further electron at the defect."], "host_values": {"lattice_constants_Å": {"HSE06": [2.495], "r²SCAN+rVV10": [2.499], "rev-vdW-DF2": [2.509]}, "bonds_in_HSE06_Å": {"B–N": [1.44]}, "band_gap_eV": {"HSE06": 5.67, "screened hybrid": 7.72, "r²SCAN+rVV10": 5.21, "rev-vdW-DF2": 4.36, "r²SCAN+rVV10 with spin–orbit coupling": 5.21, "G₀W₀ from r²SCAN, on HSE06's structure": 7.34}, "valence_band_from_the_vacuum_eV": {"HSE06": -6.57, "screened hybrid": -7.85, "r²SCAN+rVV10": -6.04, "rev-vdW-DF2": -5.97, "r²SCAN+rVV10 with spin–orbit coupling": -6.04}, "static_screening_length_in_r²SCAN+rVV10_Å": 8.6, "formation_energy_eV_per_formula_unit": {"HSE06": -2.67, "r²SCAN+rVV10": -2.69, "rev-vdW-DF2": -2.55}}, "formation_energy_when_neutral_eV": {"from bcc Na, α-B and N₂ gas": {"HSE06": 9.76, "r²SCAN+rVV10": 9.43, "rev-vdW-DF2": 9.09}, "on the two limits": "They are lower bounds, since a guest's own compounds with the host's elements may form first, which can raise them by several eV.", "B-rich, with Na from bcc Na": {"HSE06": 7.1, "r²SCAN+rVV10": 6.74, "rev-vdW-DF2": 6.54}, "N-rich, with Na from bcc Na": {"HSE06": 7.1, "r²SCAN+rVV10": 6.74, "rev-vdW-DF2": 6.54}}, "energy_to_part_it_into_its_two_neutral_defects_eV": {"HSE06": 5.85, "r²SCAN+rVV10": 5.54, "rev-vdW-DF2": 5.55}, "charge_with_the_Fermi_level_at_mid_gap": {"HSE06": "0", "screened hybrid": "0", "r²SCAN+rVV10": "0", "rev-vdW-DF2": "0"}, "charges_stable_within_the_gap": {"HSE06": [1, 0, -1], "screened hybrid": [1, 0, -1]}, "charge_transition_levels": [{"transition": "(+1/0)", "from_the_vacuum_eV": {"HSE06": -6.35, "screened hybrid": -6.33, "r²SCAN+rVV10": -6.29, "rev-vdW-DF2": -6.35, "r²SCAN+rVV10 with spin–orbit coupling": -6.29}, "above_the_valence_band_eV": {"HSE06": 0.22, "screened hybrid": 1.51, "r²SCAN+rVV10": -0.25, "rev-vdW-DF2": -0.37, "r²SCAN+rVV10 with spin–orbit coupling": -0.25}, "below_the_conduction_band_eV": {"HSE06": 5.45, "screened hybrid": 6.21, "r²SCAN+rVV10": 5.45, "rev-vdW-DF2": 4.74, "r²SCAN+rVV10 with spin–orbit coupling": 5.45}}, {"transition": "(0/-1)", "from_the_vacuum_eV": {"HSE06": -3.05, "screened hybrid": -3.08, "r²SCAN+rVV10": -2.91, "rev-vdW-DF2": -3.14, "r²SCAN+rVV10 with spin–orbit coupling": -2.91}, "above_the_valence_band_eV": {"HSE06": 3.52, "screened hybrid": 4.77, "r²SCAN+rVV10": 3.13, "rev-vdW-DF2": 2.83, "r²SCAN+rVV10 with spin–orbit coupling": 3.13}, "below_the_conduction_band_eV": {"HSE06": 2.15, "screened hybrid": 2.95, "r²SCAN+rVV10": 2.08, "rev-vdW-DF2": 1.53, "r²SCAN+rVV10 with spin–orbit coupling": 2.07}}], "agreement_of_the_methods": "HSE06, r²SCAN+rVV10 and rev-vdW-DF2 agree on the sign of the formation energy from the elements, and span 0.67 eV, or 7% of the largest. HSE06, screened hybrid, r²SCAN+rVV10 and rev-vdW-DF2 agree on its charge at mid-gap. From the vacuum, the 4 functionals' (+1/0) levels span 0.06 eV, or 1% of HSE06's gap. From the vacuum, the 4 functionals' (0/-1) levels span 0.23 eV, or 4% of HSE06's gap.", "states": [{"charge": 1, "method": "HSE06", "net_spin_μB": 0, "structure": "One Na lies 1.91 Å along the normal and 0.32 Å sideways from a site of B, with 2 N at 2.35 Å. A site of N is empty, and around it B–B is 2.09 Å, against 2.50 Å in the perfect sheet. The two sites are 1.45 Å apart. The sheet bends by 0.5 Å across the cell.", "largest_moments_μB": ["N 0.64", "N -0.64"], "Bader_charges_e": ["Na +0.91"], "one_electron_levels_in_the_gap_eV": {"HSE06": ["1.53: up, empty, 83% on N, 16% on B", "3.91: up, empty, 59% on B, 22% on Na, 19% on N", "4.90: up, empty, 51% on Na, 30% on B, 19% on N", "1.54: down, empty, 83% on N, 16% on B", "3.91: down, empty, 59% on B, 22% on Na, 19% on N", "4.90: down, empty, 51% on Na, 30% on B, 19% on N"], "r²SCAN+rVV10 with spin–orbit coupling": ["0.62 (×2): empty", "3.21 (×2): empty", "4.62 (×2): empty", "5.10 (×2): empty", "5.14 (×2): empty"]}, "charge_correction_eV": 0.96, "nearest_atoms": ["Na -0.02 -0.27 2.27", "B -1.03 1.63 0.17", "B 1.05 1.63 0.19", "N -1.31 -1.42 0.67", "N 1.32 -1.42 0.71", "N -2.31 0.86 0.18", "N 2.32 0.86 0.22", "B -2.42 -0.57 0.28", "B 2.43 -0.58 0.34", "N -1.20 3.04 0.10", "N 1.22 3.04 0.12", "B -1.23 -2.81 0.34", "B 1.25 -2.81 0.39", "N 0.01 -3.51 0.25", "B 0.01 3.81 0.09"], "next_states_found": [{"higher_by_eV": {"HSE06": 0.09}, "net_spin_μB": 0, "structure": "One Na lies 1.95 Å along the normal and 0.42 Å sideways from a site of B, with 2 N at 2.42 Å and 4 B at 2.88, 2.90 and 2.96 (×2) Å. Around a taken site of B, N–N has closed from 2.50 to 1.72 Å. A site of N is empty, and around it B–B is 1.96 Å, against 2.50 Å in the perfect sheet. The two sites are 1.44 Å apart. The sheet bends by 0.2 Å across the cell."}, {"higher_by_eV": {"HSE06": 0.14}, "net_spin_μB": 2, "structure": "One Na lies 1.89 Å along the normal and 0.33 Å sideways from a site of B, with 2 N at 2.34 Å. A site of N is empty, and around it B–B is 2.12 Å, against 2.50 Å in the perfect sheet. The two sites are 1.44 Å apart. The sheet bends by 0.4 Å across the cell."}]}, {"charge": 0, "method": "HSE06", "net_spin_μB": 1, "structure": "One Na lies 1.74 Å along the normal and 0.33 Å sideways from a site of B, with 2 N at 2.27 Å and 4 B at 2.87 (×2) and 2.98 (×2) Å. A site of N is empty, and around it B–B is 2.07 Å, against 2.50 Å in the perfect sheet. The two sites are 1.44 Å apart. The sheet bends by 0.4 Å across the cell.", "largest_moments_μB": ["N 0.40", "N 0.40"], "Bader_charges_e": ["Na +0.89"], "one_electron_levels_in_the_gap_eV": {"HSE06": ["0.10: up, filled, 88% on N, 11% on B", "0.33: up, filled, 86% on N, 14% on B", "4.45: up, empty, 59% on B, 23% on Na, 19% on N", "5.27: up, empty, 46% on Na, 33% on B, 21% on N", "0.14: down, filled, 87% on N, 13% on B", "0.47: down, filled, 83% on N, 16% on B", "3.19: down, empty, 83% on N, 16% on B", "4.45: down, empty, 59% on B, 23% on Na, 19% on N", "5.27: down, empty, 46% on Na, 33% on B, 21% on N"], "r²SCAN+rVV10 with spin–orbit coupling": ["0.12: filled", "0.15: filled", "0.39: filled", "0.50: filled", "2.28: empty", "3.72 (×2): empty", "4.90 (×2): empty"]}, "nearest_atoms": ["Na 0.00 -0.26 1.99", "B -1.04 1.63 0.10", "B 1.04 1.63 0.10", "N 1.24 -1.39 0.47", "N -1.24 -1.39 0.47", "N 2.30 0.87 0.15", "N -2.30 0.87 0.15", "B 2.37 -0.60 0.23", "B -2.37 -0.60 0.23", "N -1.21 3.05 0.01", "N 1.21 3.05 0.01", "B 1.23 -2.79 0.32", "B -1.23 -2.79 0.32", "B 0.00 3.81 -0.02", "N 0.00 -3.54 0.30"]}, {"charge": -1, "method": "HSE06", "net_spin_μB": 0, "structure": "One Na lies 1.65 Å along the normal and 0.36 Å sideways from a site of B, with 2 N at 2.17 Å and 3 B at 2.86 (×2) and 3.00 Å. A site of N is empty, and around it B–B is 2.12 Å, against 2.50 Å in the perfect sheet. The two sites are 1.44 Å apart. The sheet bends by 0.7 Å across the cell.", "Bader_charges_e": ["Na +0.86"], "one_electron_levels_in_the_gap_eV": {"HSE06": ["0.20: filled, 83% on N, 16% on B", "0.28: filled, 82% on N, 18% on B", "0.75: filled, 75% on N, 19% on B, 6% on Na", "0.99: filled, 77% on N, 20% on B", "1.53: filled, 80% on N, 18% on B", "2.51: filled, 81% on N, 16% on B", "5.07: empty, 59% on B, 21% on Na, 20% on N"], "r²SCAN+rVV10 with spin–orbit coupling": ["0.22 (×2): filled", "0.30 (×2): filled", "0.90 (×2): filled", "1.01 (×2): filled", "1.57 (×2): filled", "2.64 (×2): filled", "4.32 (×2): empty"]}, "charge_correction_eV": 0.86, "nearest_atoms": ["Na 0.00 -0.24 2.19", "B 1.06 1.58 0.25", "B -1.06 1.58 0.25", "N 1.39 -1.38 0.98", "N -1.39 -1.38 0.99", "N 2.34 0.84 0.30", "N -2.34 0.84 0.30", "B 2.44 -0.66 0.49", "B -2.44 -0.66 0.49", "N -1.22 3.02 0.13", "N 1.22 3.02 0.12", "B 1.27 -2.74 0.71", "B -1.28 -2.74 0.71", "B 0.00 3.76 0.08", "N 0.00 -3.49 0.71"]}], "run_times": ["r²SCAN+rVV10 single point in our DFT code (50 atoms): 9 s on 4 vCPUs (AMD EPYC).", "r²SCAN+rVV10 rough relaxations of the search, up to eight in turn, in our DFT code, 17 runs (49 atoms): 24 to 4,066 s each on 4 vCPUs (AMD EPYC 9755).", "relaxations with a learned potential, and not DFT (49 atoms): 4 s on one shared H100.", "r²SCAN+rVV10 single point in our DFT code, 5 runs (161 to 162 atoms): 28 to 138 s each on 16 vCPUs (AMD EPYC, AMD EPYC 9755).", "r²SCAN+rVV10 relaxation in our DFT code, 11 runs (161 atoms): 149 to 7,457 s each on 16 vCPUs (AMD EPYC 9755, Intel Xeon 6975P-C).", "HSE06 single point in our DFT code (162 atoms): 16 s on one H200.", "HSE06 relaxation in our DFT code, 11 runs (161 atoms): 17 to 43 s each on one H100.", "HSE06 search for a lower electronic state in our DFT code, 4 runs (161 atoms): 27 to 38 s each on one H100.", "r²SCAN+rVV10 search for a lower electronic state in our DFT code, 4 runs (161 atoms): 184 to 1,283 s each on 16 vCPUs (AMD EPYC 9755).", "screened hybrid single point in our DFT code (162 atoms): 33 s on one H200.", "screened hybrid single point with a search for a lower electronic state in our DFT code, 3 runs (161 atoms): 47 to 98 s each on one H100.", "rev-vdW-DF2 single point in our DFT code (162 atoms): 27 s on 16 vCPUs (AMD EPYC).", "rev-vdW-DF2 relaxation with a search for a lower electronic state in our DFT code, 3 runs (161 atoms): 142 to 610 s each on 16 vCPUs (AMD EPYC 9755).", "r²SCAN+rVV10 spin–orbit single point in our DFT code (162 atoms): 14 s on one H200.", "r²SCAN+rVV10 spin–orbit single point with a search for a lower electronic state in our DFT code, 3 runs (161 atoms): 12 to 22 s each on one H100."]}